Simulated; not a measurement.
{"formula": "KVF4", "space_group": "Pna2_1", "property": "magnetic ground state among collinear orders", "method": {"name": "r²SCAN+U (U = 1 eV on V)", "program": "dft", "known_error": "On oxides and halides with a U in our tests, it told rightly whether a magnet has a net moment or is an antiferromagnet in 158 of 184, missed measured ordered moments by 0.3 μB on average, and gave an order to 10 of 11 that really have none. Its competing phases and elements may have used any of our builds. Put on one zero, their energies agreed within 0.13 meV per atom in nine of ten, but about one magnetic run in fifty ended in another state."}, "notes": ["The moments are spins alone, and a site's is that within a sphere whose radius is about 0.4 of its atom's shortest bond.", "A label such as V2 counts that element's sites, in the structure's order.", "In our tests on five chlorides and bromides, the gap in r²SCAN with a U was up to 1.5 eV too narrow. We have tested no fluoride, whose gap may be several eV too narrow.", "With a U, an order of the d orbitals can distort a crystal far more than it really does."], "caution": "Some of these results are doubtful; see the notes after them.", "values": {"magnetic_order": "antiferromagnetic", "kind_of_order_is_decided_in_this_method": false, "net_moment_μB_per_formula_unit": 0.0, "site_moments_μB": {"V2": [1.5, -1.5], "V1": [1.5, -1.5]}, "list_of_orders": [{"order": "the ground state's order (spins opposed in all of the V1–V2 pairs at 3.78 Å, all at 3.80 Å, all at 3.87 Å, none of the V2–V2 pairs at 5.42 Å and none of the V1–V2 pairs at 6.37 Å)", "energy_meV_per_magnetic_atom": -0.9}, {"order": "spins opposed in all of the V1–V2 pairs at 3.78 Å, all at 3.80 Å, all at 3.87 Å, none of the V2–V2 pairs at 5.42 Å and all of the V1–V2 pairs at 6.37 Å", "energy_meV_per_magnetic_atom": -0.9}, {"order": "spins opposed in half of the V1–V2 pairs at 3.78 Å, half at 3.80 Å, all at 3.87 Å, half of the V2–V2 pairs at 5.42 Å and half of the V1–V2 pairs at 6.37 Å", "energy_meV_per_magnetic_atom": -0.7}, {"order": "parallel spins", "energy_meV_per_magnetic_atom": 0}]}, "structure": {"cell": {"a": 12.224, "b": 7.774, "c": 7.598}, "sites": [["K", "4a", 0.0123, 0.1237, 0], ["K", "4a", 0.0285, 0.625, 0.0012], ["V", "4a", 0.2478, 0.3741, 0.2515], ["V", "4a", 0.2478, 0.3742, 0.7499], ["F", "4a", 0.0961, 0.3633, 0.2057], ["F", "4a", 0.0964, 0.3643, 0.7986], ["F", "4a", 0.1008, 0.8858, 0.7988], ["F", "4a", 0.1015, 0.8851, 0.1995], ["F", "4a", 0.2111, 0.4181, 0.5058], ["F", "4a", 0.2172, 0.8303, 0.4954], ["F", "4a", 0.2456, 0.6189, 0.2022], ["F", "4a", 0.2458, 0.6292, 0.7994]], "relaxed_in": "r²SCAN+U (U = 1 eV on V)", "starting_structure": "a calculated one from the Materials Project"}, "ground_state": {"method": "r²SCAN+U", "program": "dft", "energy_above_hull_meV_per_atom": 0}, "notes_on_the_results": {"notes": ["By their coarse meshes of k-points, the list's energies can be several meV off.", "The crystal's structure is within 0.1 Å of space group Pnma.", "The crystal's relaxation began in space group Pnma with 48 atoms in the primitive cell, and didn't keep that symmetry.", "The magnetic order is undecided, since the lowest states are too close to rank with confidence. One of them has a net moment of 0.5 μB per formula unit, and the values are for another. Spins are opposed in all of the V1–V2 pairs at 3.79 Å and in all at 3.81 Å. The spins form (011) layers 1.4 Å apart, two up and two down. The pairs that F bridges at over 140° are V–F–V at 3.79 to 3.89 Å (147 to 158°), all opposed.", "This is the lowest state found from 50 collinear starts. The list's distances and energies, per V, are from rougher runs with fewer k-points, on the structure relaxed from parallel spins. With the two compared states relaxed and with the full k-points, this state lies 1.6 meV per V below parallel spins. In the rougher runs, an opposed order at −0.3 meV per V has a gap in r²SCAN+U that is 0.19 eV wider than parallel spins'. The list leaves out further states, from −0.7 up.", "The electrons with a U may settle in several states, and this is the lowest that a search found in this cell. The orbitals with a U have less symmetry than the starting structure, and the atoms were free to follow."]}}